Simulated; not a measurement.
{"formula": "CuHPO4", "space_group": "R-3", "property": "Bader charges", "method": {"name": "r²SCAN+U (U = 3 eV on Cu), with Bader's analysis of the density", "program": "our DFT code", "known_error": "In our tests on over 100 crystals, our DFT code's and VASP's mean charges of an element differed by 0.01 e in the median, and by about 0.3 e at most, in perchlorates, where our DFT code's match a calculation with all the electrons."}, "notes": ["A Bader charge is not an oxidation state: in a salt it's usually smaller, and in an alloy it also counts how the atoms share the space.", "Our own script averages the atoms' charges, and gives any maximum of the density on a bond between two like atoms of a non-metal or metalloid to those atoms.", "The remaining notes are on the crystal's structure and ground state.", "In our tests on ten oxides and oxychlorides of divalent Cu, the gap in r²SCAN with a U missed measured ones by 0.4 eV on average, and was from 1.0 too narrow to 0.4 too wide.", "r²SCAN+U can choose the wrong magnetic order, or give one to a crystal that really has none."], "caution": "The crystal's structure or ground state is in some doubt; see the notes after the results.", "values": {"mean_charges_e": {"Cu": 1.34, "H": 0.66, "P": 3.88, "O": -1.47}, "mean_basin_volumes_Å3": {"Cu": 10.9, "H": 1.7, "P": 2.7, "O": 14.7}}, "structure": {"cell": {"a": 16.04, "c": 6.677}, "sites": [["Cu", "18f", 0.0111, 0.2636, 0.1779], ["H", "18f", 0.0243, 0.8584, 0.2952], ["P", "18f", 0.0661, 0.4996, 0.2494], ["O", "18f", 0.0079, 0.6061, 0.7202], ["O", "18f", 0.0246, 0.5647, 0.3097], ["O", "18f", 0.046, 0.1781, 0.7256], ["O", "18f", 0.0846, 0.2338, 0.3638]], "relaxed_in": "r²SCAN+U (U = 3 eV on Cu)", "starting_structure": "a measured one from the Crystallography Open Database"}, "ground_state": {"method": "r²SCAN+U", "program": "our DFT code", "energy_above_hull_meV_per_atom": 0, "magnetic_order": "ferrimagnetic", "kind_of_order_is_decided_in_this_method": false}, "notes_on_the_results": {"notes": ["The basins leave out 10% of the cell, where the density is under 0.001 electrons per bohr³.", "The remaining notes are on the crystal's structure and ground state.", "The magnetic order is undecided, since the lowest states are too close to rank with confidence."]}, "run_times": {"this_property": ["Our DFT code, r²SCAN+U single point with Bader charges (42 atoms, 108 k-points, spin-polarised): 3.5 min on 16 vCPUs (AMD EPYC)."]}}